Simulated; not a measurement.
{"formula": "Y2IrSi2", "space_group": "P4/mbm", "property": "orbital make-up of the electronic states", "method": {"name": "r²SCAN, with Löwdin's projections of the states", "program": "our DFT code", "known_error": "In our tests on 61 crystals, our DFT code and VASP agreed within 0.05 eV on a centre and 1 point on a share nine times in ten, but another choice of orbitals often changes a share by 10 to 60% of itself, and typically moves a centre by 0.1 eV, or by 0.3 for an early metal's d and 0.7 for a metal's p."}, "notes": ["Our DFT code projects the states on free atoms' orbitals, made orthogonal by Löwdin's method, and our own script averages over energy, so counts and shares are approximate.", "A shell's centre is the mean energy of the middle 80% of its filled states, over all its element's atoms, and its marks are the means around their 10% and 90% points. Its count includes its share of the bonds, so a formally empty shell has one too.", "Energies are from the Fermi level, and states are counted down to −12 eV, or −17 for Y 4d and Si 3p. A shell may have gaps between its marks, so its centre is a mean and needn't be a level. Weight in a distant band can pull a mark far out, and the centre too.", "Densities of states are of both spins, and are converged to about 5%, except beside narrow peaks and in dips. Those at the Fermi level are averaged over about 0.1 eV, so beside a steep edge they take in its tail.", "The rest of the states lies in shells that aren't named, such as most elements' outer s, or in no orbital, as between the atoms. Most metals' empty p shells aren't projected on, so their neighbours' counts and shares take in part of that weight.", "The d shell of Y is wide enough to take in part of the neighbours' states, so its weight in the filled states and at the Fermi level can be too high.", "These states are calculated without spin–orbit coupling, which would split Ir 5d."], "caution": "The crystal's structure or ground state is in some doubt; see the notes after the results.", "structure": {"cell": {"a": 6.498, "c": 4.475}, "sites": [["Y", "4g", 0.1756, 0.6756, 0], ["Ir", "2b", 0, 0, 0.5], ["Si", "4h", 0.3666, 0.8666, 0.5]], "relaxed_in": "r²SCAN", "starting_structure": "a calculated one from the Open Quantum Materials Database"}, "values": {"filled_shells": {"Y 4d": {"electrons_per_atom": 2.2, "centre_eV": -2.33, "lower_mark_eV": -7.0, "upper_mark_eV": -0.3}, "Ir 5d": {"electrons_per_atom": 8.0, "centre_eV": -2.67, "lower_mark_eV": -4.5, "upper_mark_eV": -1.2}, "Si 3p": {"electrons_per_atom": 2.9, "centre_eV": -3.05, "lower_mark_eV": -6.0, "upper_mark_eV": -1.1}}, "states_at_the_fermi_level_per_eV_per_atom": 0.49, "mean_states_per_eV_per_atom_in_ranges_from_the_fermi_level": {"−1.5 to 0 eV": 0.56, "−0.3 to 0 eV": 0.54, "0 to 0.3 eV": 0.43, "0 to 1.5 eV": 0.37}, "shares_at_the_fermi_level_percent": {"Y 4d": 62, "Ir 5d": 15, "Si 3p": 11, "the rest": 12}, "states_at_the_fermi_level_per_eV_per_atom_of_its_element": {"Y 4d": 0.75, "Ir 5d": 0.36, "Si 3p": 0.13}}, "ground_state": {"method": "r²SCAN", "program": "our DFT code", "energy_above_hull_meV_per_atom": 33, "magnetic_order": "none"}, "repeats": [{"of": "the analysis of the shells", "report": ["Our own script projected VASP's r²SCAN states of our DFT code's structure on free atoms' orbitals, made orthogonal by Löwdin's method, so counts and shares are approximate.", "Filled states per atom, of the shells that this analysis covers, with their centre, and in brackets their mean energies around the 10% and the 90% mark: Y 4d, 2.2 electrons at −2.33 eV (−7.02 to −0.28); Ir 5d, 8.0 electrons at −2.67 eV (−4.55 to −1.20); Si 3p, 2.8 electrons at −3.02 eV (−5.96 to −1.04).", "Energies are from the Fermi level, and states are counted down to −12 eV, or −17 for Y 4d and Si 3p. A shell may have gaps between its marks, and a little weight in a distant band can pull either one far out. The d shell of Y is wide enough to take in part of its neighbours' states, so its count can be too high."]}, {"of": "the analysis of the Fermi level", "report": ["Our own script projected VASP's r²SCAN states of our DFT code's structure on free atoms' orbitals, made orthogonal by Löwdin's method, so counts and shares are approximate.", "States at the Fermi level, per eV and per atom of each element: Y 4d 0.746, Ir 5d 0.361 and Si 3p 0.134. So the states there are 62% Y 4d, 15% Ir 5d, 11% Si 3p and 12% in other orbitals. The d shell of Y is wide enough to take in part of its neighbours' states, so its share can be too high.", "All the states, of both spins, per eV and atom: 0.484 at the Fermi level. Below it they average 0.543 over 0.3 eV and 0.560 over 1.5 eV, and above it 0.430 and 0.367.", "Within 1.5 eV of the Fermi level, and averaged over about 0.1 eV, that density is highest (0.90) at the lower end of that range. It is lowest (0.15) at +0.60 eV."]}], "notes_on_the_results": {"notes": ["Within 1.5 eV of the Fermi level the density of states, per eV and atom and averaged over about 0.1 eV, is highest (0.90) at the lower end of that range. Within 1.5 eV of the Fermi level it is lowest (0.15) at +0.60 eV.", "The remaining notes are on the crystal's structure and ground state.", "Another structure of this formula, one built by analogy with a form of Y₂RhSi₂, in space group C2/m, lies 33 meV per atom below the crystal."]}, "run_times": {"this_property": ["Our DFT code, r²SCAN single point with density of states (10 atoms, 288 k-points, 1,500-point k-mesh for the density of states): 14 s on 16 vCPUs (AMD EPYC)."]}}